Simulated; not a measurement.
{"material": "amorphous Ge₄₃Si₁₇Se₄₀", "nominal_atomic_percent": {"Ge": 43.0, "Se": 40.0, "Si": 17.0}, "how_its_cells_were_made": "A learned potential (a NEP) cooled 6 melts of about 100 atoms (starting temperature 1200 K) at 0.7 K/ps, under 0.3 GPa, and another, PET-MAD, annealed them. VASP, in r²SCAN+rVV10 without spin, then relaxed each glass's atoms and volume at 0 K. The melts were cooled under a load, which was chosen to bring six trial glasses near their measured densities. So fast a quench leaves more disorder than a real glass has, and the composition may really crystallise or unmix.", "cells": 6, "density": {"method": "The volume that VASP's r²SCAN+rVV10 gave after the learned potential's quench.", "known_error": "It was about 4% under the measured density in 32 chalcogenide glasses and films.", "g_per_cm3": 4.37}, "thermal_conductivity": {"method": "Calculated by the harmonic theory of Allen and Feldman, in r²SCAN+rVV10 without spin, by our plane-wave PAW DFT code. That relaxed each cell's atoms again at its volume, to 0.003 eV/Å, and found its force constants by perturbation theory, at 300 eV and Γ. They were interpolated to 4×4×4 wavevectors, with the long-ranged forces of the Born charges. Those forces are left out in cell 4, where the filled and empty levels at that k-point, which may be a defect's, lie within 0.5 eV, and the levels there are smeared by 0.05 eV. A mode's diffusivity sums its couplings to the others by the heat flux, and we gave that sum's delta function a Gaussian's standard deviation of 0.5 to 0.53 meV, which is four spacings of the lower half of the modes. The modes have Bose–Einstein statistics, and the structure is frozen at every temperature. Anharmonicity, the long free paths of sound waves, any electrons' heat and a film's interfaces are left out.", "known_error": "It usually reads low, and it failed its check on changes. For about 35 chalcogenide glasses and films at room temperature, it gave a median of about 0.75 of the measured value, and 0.6 to 1.15 for eight in ten. Most bulk selenides read about 0.7, as did Ge₂Sb₂Te₅, the best-measured film, while one laboratory's films and two Te-rich glasses mostly read high. It followed the changes among bulk Ge–Ga–Se glasses, but among like tellurides it did worse than assuming none. Other temperatures are unchecked, and many such glasses soften or crystallise below 600 K.", "numerical_tests": "In tests on about ten chalcogenide cells, another k-point moved the value at 300 K by up to 4%, and the recommended 500 eV by about 1% at most. Leaving out the Born charges' forces lowered it by 2 to 6%. VASP's force constants, with our own sum, gave 7% more in one cell. Twice the atoms moved GeSe₂'s by −1 ± 3%.", "at_300_k_w_per_m_k": 0.226, "its_standard_error_over_the_cells": 0.005, "by_cell_at_300_k_w_per_m_k": {"1": 0.215, "2": 0.225, "3": 0.222, "4": 0.217, "5": 0.229, "6": 0.246}, "thermal_diffusivity_at_300_k_mm2_per_s": 0.152, "by_temperature_w_per_m_k": {"100 K": 0.195, "150 K": 0.212, "200 K": 0.22, "250 K": 0.224, "300 K": 0.226, "400 K": 0.228, "500 K": 0.229, "600 K": 0.23}}, "minimum_thermal_conductivity": {"method": "Cahill and Pohl's formula, for comparison, with the speeds of sound from Voigt's averages of VASP's r²SCAN+rVV10 elastic constants. For those a learned potential proposed how the ions follow a strain.", "known_error": "It reads high. For about 35 chalcogenides, the value at 300 K was a median 1.3 times the measured one, and 1.1 to 2.1 for eight in ten. Such cells' Young's moduli average about 14% under the measured ones, so the speeds are probably a little low.", "longitudinal_and_transverse_speeds_km_per_s": [3.45, 1.97], "at_300_k_w_per_m_k": 0.46, "at_high_temperature_w_per_m_k": 0.47}, "thermodynamics": {"method": "Our harmonic sums over the same r²SCAN+rVV10 modes of our DFT code, at constant volume.", "known_error": "They weren't checked against measurements. They leave out anharmonicity, expansion, the glass transition and the configurational entropy.", "heat_capacity_j_per_g_k": {"100 K": 0.224, "150 K": 0.279, "200 K": 0.31, "250 K": 0.328, "300 K": 0.339, "400 K": 0.351, "500 K": 0.357, "600 K": 0.361}, "vibrational_entropy_at_300_k_j_per_k_and_mole_of_atoms": 35.2, "zero_point_energy_mev_per_atom": 34.1}, "vibrations": {"method": "Our sums over the same harmonic r²SCAN+rVV10 modes and Allen–Feldman diffusivities of our DFT code, with the cells pooled. A participation ratio is 1 where all atoms share a mode's energy equally.", "known_error": "They weren't checked against measurements. In four cells of various glasses, VASP's wavenumbers agreed within about 5 cm⁻¹ (root mean square). So small a cell describes the lowest band poorly, and overstates a localised mode's participation ratio.", "columns": ["per cent of the modes", "their mean diffusivity in mm²/s", "per cent of the conductivity at 300 K", "their mean participation ratio at Γ", "per cent of the infrared intensity at Γ, by the Born charges of cells 1, 2, 3, 5 and 6"], "by_wavenumber_per_cm": {"0 to 50": [8.5, 0.429, 26.1, 0.32, 1.5], "50 to 100": [24.0, 0.249, 42.3, 0.45, 5.7], "100 to 150": [16.2, 0.15, 16.9, 0.4, 7.4], "150 to 200": [11.2, 0.103, 7.8, 0.29, 10.2], "200 to 250": [14.2, 0.051, 4.7, 0.21, 16.7], "250 to 300": [9.8, 0.021, 1.3, 0.12, 9.9], "300 to 350": [2.0, 0.004, 0.0, 0.04, 4.8], "350 to 400": [6.1, 0.014, 0.5, 0.05, 22.5], "400 to 450": [5.7, 0.012, 0.4, 0.04, 16.4], "450 to 500": [1.7, 0.003, 0.0, 0.03, 4.7], "500 to 550": [0.5, 0.001, 0.0, 0.02, 0.2]}}, "dielectric_response": {"method": "Perturbation theory in r²SCAN+rVV10 by our DFT code, on one shifted k-point, with the ions' part from the harmonic modes at Γ. One soft mode can dominate that part in a cell, so these are medians over cells 1, 2, 3, 5 and 6.", "known_error": "These weren't checked against measurements, and defect levels in a quenched cell's gap can inflate them. In 99 chalcogenide cells the electronic constant was a median 6% above that of a method in VASP, and the static one 9%. In cells 1, 2, 3, 5 and 6, the program warned that the k-points may be too few for this response.", "electronic_dielectric_constant": 11.9, "static_dielectric_constant": 16.8, "mean_born_charges_e": {"Ge": 0.98, "Se": -1.73, "Si": 1.66}}, "run_times": ["r²SCAN+rVV10 relaxation, perturbation theory with a field and Allen–Feldman sums in our DFT code, 5 runs (100 atoms): 735 to 943 s each on 16 vCPUs (AMD EPYC).", "r²SCAN+rVV10 relaxation, perturbation theory and Allen–Feldman sums in our DFT code (100 atoms): 746 s on 16 vCPUs (AMD EPYC)."]}